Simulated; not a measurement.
{"series": "Cu through sheets with O in place of one chalcogen of the upper face", "what_changes": "the sheet", "about": "These values are gathered from the members' own records, and the series may have further members that aren't given here. A pair of members is compared in the methods that have both. The methods disagree on it if two put it in opposite orders, each by more than any stated margin, and it's otherwise too close to tell if one is within that margin. Signs are counted likewise. A percentage is null where the mean size is within the margin. Agreement between methods doesn't show that they're right.", "quantities": [{"quantity": "the barrier for one neutral atom to pass through, from where it lands on the upper face (0 where it falls into the opening; a low one can hide a deep trap, as it leaves out the energy to get away), in eV", "methods_and_checks": ["Plane-wave PAW DFT in our DFT code, on a neutral, free-standing sheet. r²SCAN+rVV10 (in TaS₂ and NbS₂, rev-vdW-DF2) relaxed the minima and paths, which the learned potential PET-MAD-S 1.6 proposed, and the other functionals are single points at its structures. The barriers are unchecked, as we found no measured one for a metal's passage through a known opening. Against related measurements, mostly on supported sheets or bulk crystals, r²SCAN+rVV10 missed two of our marks. Taking a top under the free atom's energy plus 0.3 eV as passable, it gave 4 of 5 reported outcomes (3 of them inferred with DFT's help), but not the only one that was blocked, Au at bilayer silica. For K on graphene it gave a binding 46% (0.46 eV) stronger, and a height just over 7% lower, than those on graphite, against marks of 25% and 7%. It met our marks on 6 bond lengths in graphene's holes (1.2% off on average; 4 are EXAFS fits of N-doped carbon powders) and on adatoms' sites and magnetism (5 of 6 right, but not Co's site). The search can miss a lower path or minimum. A second one, with other random starts and twice the effort, moved 5 of 58 random cases' barriers by over 0.1 eV: one down by 0.4 eV (53%), and four up by 8 to 14%. Another learned potential led DFT to a barrier over 0.1 eV lower in 2 of 27 (by 4 to 5%), and to such a deeper minimum in 1 of 28 (by 7% of its binding). Cells about twice as large moved 10 barriers by 0.05 eV on average (1.5% of their mean, but 45% of the smallest), and their binding energies by up to 7%, though the cases that depend most on the k-mesh weren't among them. In 4 cases VASP, on the same structures, differed by up to 0.02 eV in the barrier (at most 8%) and up to 0.13 eV in the binding energy (29% of that one)."], "members": [{"member": "monolayer 1H-MoSe₂", "note": "The path crosses the sheet about 3.8 Å from the defect's middle, and so beside the opening.", "r²SCAN+rVV10": 1.8, "HSE06+rVV10": 1.78, "rev-vdW-DF2": 1.96, "RPBE": 2.17}, {"member": "monolayer 1H-MoS₂", "r²SCAN+rVV10": 4.31, "HSE06+rVV10": 4.17, "rev-vdW-DF2": 4.41, "RPBE": 4.61}, {"member": "monolayer 1H-MoTe₂", "r²SCAN+rVV10": 0.76, "HSE06+rVV10": 0.99, "rev-vdW-DF2": 0.82, "RPBE": 0.95}, {"member": "monolayer 1H-TaS₂", "rev-vdW-DF2": 2.43, "r²SCAN+rVV10": 2.51, "RPBE": 2.58}, {"member": "monolayer 1H-WSe₂", "r²SCAN+rVV10": 2.46, "HSE06+rVV10": 2.68, "rev-vdW-DF2": 2.63, "RPBE": 2.75}, {"member": "monolayer 1H-WS₂", "r²SCAN+rVV10": 4.63, "HSE06+rVV10": 4.69, "rev-vdW-DF2": 4.84, "RPBE": 5.12}], "agreement": {"margin": 0.1, "all methods": {"on_each_member's_sign": {"agree": 6, "disagree": 0}, "on_each_pair's_order": {"agree": 14, "disagree": 0, "too_close_to_tell": 1}}, "rev-vdW-DF2 against r²SCAN+rVV10": {"on_each_member's_sign": {"agree": 6, "disagree": 0}, "on_each_pair's_order": {"agree": 14, "disagree": 0, "too_close_to_tell": 1}, "mean_difference": 0.103, "mean_absolute_difference_as_percent_of_the_mean_size": 4.7, "mean_absolute_difference_in_changes_between_members_as_percent_of_their_mean_size": 6.8}, "RPBE against r²SCAN+rVV10": {"on_each_member's_sign": {"agree": 6, "disagree": 0}, "on_each_pair's_order": {"agree": 14, "disagree": 0, "too_close_to_tell": 1}, "mean_difference": 0.285, "mean_absolute_difference_as_percent_of_the_mean_size": 10.4, "mean_absolute_difference_in_changes_between_members_as_percent_of_their_mean_size": 9.8}, "HSE06+rVV10 against r²SCAN+rVV10": {"on_each_member's_sign": {"agree": 5, "disagree": 0}, "on_each_pair's_order": {"agree": 10, "disagree": 0}, "mean_difference": 0.07, "mean_absolute_difference_as_percent_of_the_mean_size": 4.8, "mean_absolute_difference_in_changes_between_members_as_percent_of_their_mean_size": 9.6}}}, {"quantity": "the atom's binding energy in the deepest minimum that was found at the opening with the sheet's atoms in their places, from the free atom (positive where it binds), in eV", "methods_and_checks": ["Plane-wave PAW DFT in our DFT code, on a neutral, free-standing sheet. r²SCAN+rVV10 (in TaS₂ and NbS₂, rev-vdW-DF2) relaxed the minima and paths, which the learned potential PET-MAD-S 1.6 proposed, and the other functionals are single points at its structures. The barriers are unchecked, as we found no measured one for a metal's passage through a known opening. Against related measurements, mostly on supported sheets or bulk crystals, r²SCAN+rVV10 missed two of our marks. Taking a top under the free atom's energy plus 0.3 eV as passable, it gave 4 of 5 reported outcomes (3 of them inferred with DFT's help), but not the only one that was blocked, Au at bilayer silica. For K on graphene it gave a binding 46% (0.46 eV) stronger, and a height just over 7% lower, than those on graphite, against marks of 25% and 7%. It met our marks on 6 bond lengths in graphene's holes (1.2% off on average; 4 are EXAFS fits of N-doped carbon powders) and on adatoms' sites and magnetism (5 of 6 right, but not Co's site). The search can miss a lower path or minimum. A second one, with other random starts and twice the effort, moved 5 of 58 random cases' barriers by over 0.1 eV: one down by 0.4 eV (53%), and four up by 8 to 14%. Another learned potential led DFT to a barrier over 0.1 eV lower in 2 of 27 (by 4 to 5%), and to such a deeper minimum in 1 of 28 (by 7% of its binding). Cells about twice as large moved 10 barriers by 0.05 eV on average (1.5% of their mean, but 45% of the smallest), and their binding energies by up to 7%, though the cases that depend most on the k-mesh weren't among them. In 4 cases VASP, on the same structures, differed by up to 0.02 eV in the barrier (at most 8%) and up to 0.13 eV in the binding energy (29% of that one)."], "members": [{"member": "monolayer 1H-MoSe₂", "note": "The path crosses the sheet about 3.8 Å from the defect's middle, and so beside the opening.", "r²SCAN+rVV10": 1.63, "HSE06+rVV10": 1.29, "rev-vdW-DF2": 1.2, "RPBE": 0.67}, {"member": "monolayer 1H-MoS₂", "r²SCAN+rVV10": 1.79, "HSE06+rVV10": 1.4, "rev-vdW-DF2": 1.34, "RPBE": 0.77}, {"member": "monolayer 1H-MoTe₂", "r²SCAN+rVV10": 1.86, "HSE06+rVV10": 1.68, "rev-vdW-DF2": 1.37, "RPBE": 0.75}, {"member": "monolayer 1H-TaS₂", "rev-vdW-DF2": 3.09, "r²SCAN+rVV10": 3.41, "RPBE": 2.52}, {"member": "monolayer 1H-WSe₂", "r²SCAN+rVV10": 1.32, "HSE06+rVV10": 0.92, "rev-vdW-DF2": 1.0, "RPBE": 0.37}, {"member": "monolayer 1H-WS₂", "r²SCAN+rVV10": 1.43, "HSE06+rVV10": 0.95, "rev-vdW-DF2": 1.08, "RPBE": 0.52}], "agreement": {"margin": 0.1, "all methods": {"on_each_member's_sign": {"agree": 6, "disagree": 0}, "on_each_pair's_order": {"agree": 11, "disagree": 0, "too_close_to_tell": 4}}, "rev-vdW-DF2 against r²SCAN+rVV10": {"on_each_member's_sign": {"agree": 6, "disagree": 0}, "on_each_pair's_order": {"agree": 13, "disagree": 0, "too_close_to_tell": 2}, "mean_difference": -0.393, "mean_absolute_difference_as_percent_of_the_mean_size": 20.6, "mean_absolute_difference_in_changes_between_members_as_percent_of_their_mean_size": 11.1}, "RPBE against r²SCAN+rVV10": {"on_each_member's_sign": {"agree": 6, "disagree": 0}, "on_each_pair's_order": {"agree": 12, "disagree": 0, "too_close_to_tell": 3}, "mean_difference": -0.973, "mean_absolute_difference_as_percent_of_the_mean_size": 51.0, "mean_absolute_difference_in_changes_between_members_as_percent_of_their_mean_size": 12.1}, "HSE06+rVV10 against r²SCAN+rVV10": {"on_each_member's_sign": {"agree": 5, "disagree": 0}, "on_each_pair's_order": {"agree": 8, "disagree": 0, "too_close_to_tell": 2}, "mean_difference": -0.358, "mean_absolute_difference_as_percent_of_the_mean_size": 22.3, "mean_absolute_difference_in_changes_between_members_as_percent_of_their_mean_size": 45.8}}}]}